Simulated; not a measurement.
{"reaction": "[Zr(C₂O₄)₂(H₂O)₄] ⇌ [Zr(C₂O₄)₂(OH)(H₂O)₃]⁻ + H⁺", "what": "Loss of a proton from Zr(IV) with 2 × oxalate, at a net charge of 0", "ligand": {"name": "oxalate", "as_a_neutral_molecule": "C₂H₂O₄", "SMILES_without_its_movable_protons,_and_with_its_donors_numbered": "[O-:1]C(=[O:2])C([O-:3])=[O:4]"}, "about": "An equilibrium in water at 25 °C and infinite dilution, of the sort that decides what wet etches, cleans and polishes dissolve and keep in solution. A complex here has one central atom, and is given in its lowest form found, with whatever number of bound waters that has. Ions and ligands are crossed to fill series, so many of these species would really precipitate, polymerise or react further, or form too slowly to be seen, and none of that is considered.", "series": ["Loss of a proton from M(IV) with 2 × oxalate, at a net charge of 0", "Loss of a proton from Zr(IV) with 2 × L, at a net charge of 0", "Loss of a proton from Zr(IV) with n × oxalate, at a net charge of 0", "Loss of a proton from Zr(IV) with 2 × oxalate, at a net charge of q"], "method": {"solvent": "There are two models of the water, both inside a continuum. The fuller one gives each solute 12 explicit outer waters, beyond any that are bound to its centre. The other has no outer waters. The continuum has no hydrogen bonds, and hydrates small or highly charged ions too weakly, so without outer waters a reaction that neutralises charge is often too favourable by many powers of ten.", "structures": "The learned potential OrbMol-v2, with a cheap continuum and corrections from DFT, searched the number of bound waters, the donors, the protons' places, the shape and the conformation. The lowest forms were then relaxed in B3LYP-D4 by PySCF, in C-PCM water with SMD's radii, with def2-SVP on H to F, def2-TZVP on heavier atoms (less the main groups' f functions), and diffuse functions on N, chalcogens and halogens. They were ranked by their free energy in ωB97M-V, the main method, less 8 kJ/mol for each bound water, which is our estimate of its gain from outer waters. The lowest was given outer waters, as were any close second and any likely form with one or two more bound waters, which may last only among outer ones. The lowest of those was then taken, by that method and the potential's vibrations, or by DFT's own where those were in doubt. It's used in every method. The model with no outer waters uses the form from which that cluster was begun, which needn't be its own lowest. Except under its clusters, a species is described below as it is with no outer waters.", "outer_waters": "The learned potential searched about 250 arrangements of the outer waters on that form, and B3LYP-D4 relaxed the whole of the likeliest cluster in which the solute keeps its protons and ligands. Its vibrations are from one-sided differences of DFT's forces, less the potential's estimate of their anharmonic error. A solute X has the chemical potential of X(H₂O)₁₂, less that of (H₂O)₁₂ at a twelfth of the liquid's concentration. One minimum so stands for the liquid's many arrangements. Bound waters may come off as it relaxes, which leaves more than 12 outer ones, and those further ones are subtracted at water's own chemical potential. The solute's conformation isn't searched again among the waters, so it may keep an inner hydrogen bond that they would really open. A free ligand, or an ion with only water's ligands, usually has the mean of two or three independent searches. Any CCSD(T) value with outer waters is ωB97M-V's, plus what CCSD(T) changes in the reaction without them, in which each proton is for this counted as H₃O⁺ less H₂O. There is none if a species has another form among the waters.", "free_energies": "All methods share the terms for nuclear motion: a rigid rotor with B3LYP-D4's unscaled harmonic vibrations, from differences of its forces, with Grimme's free-rotor entropy for modes under about 100 cm⁻¹. Small imaginary wavenumbers, which waters' nearly free turns often give, count as real. The terms include the spin's multiplicity and the symmetry number, which for a complex and its clusters is that of its donors on the nearest ideal polyhedron, halved if it's chiral and its ligand isn't. A linear complex has the whole molecule's, if that is larger. Other forms, conformers and orbital degeneracy aren't counted. Solutes are at 1 mol/L, and water is the pure liquid.", "stand_ins": "So it searched again, with a closed-shell element standing in for the centre, for the outer waters of [Zr(C₂O₄)₂(H₂O)₄], and for the forms and outer waters of [Zr(C₂O₄)₂(OH)(H₂O)₃]⁻. DFT relaxed both results with the real element, and the second was taken if it was clearly lower or a new form.", "energies": "Final energies are single points by PySCF, in the def2-TZVPD basis with density fitting, in SMD's continuum of water at 25 °C, with SMD18's radii for Br and I and at least 2 Å for each metal. Elements past Kr have def2's scalar-relativistic core potentials, and there is no other relativity, no spin–orbit coupling and no counterpoise correction. The second continuum is C-PCM, with 1.2 times the van der Waals radii (1.32 Å for H, and at least 2.4 Å for metals) and no surface tensions. The values in a vacuum are on the same structures. There most ions with two or more negative charges don't bind their last electrons, which only the basis holds in. ", "water": "With outer waters, a water molecule's chemical potential is the step from (H₂O)₁₂ to (H₂O)₁₃, by the means of about 16 searches of each. Without them, it's that of one molecule in the continuum, at 55.34 mol/L.", "protons": "With outer waters, the proton's chemical potential is calculated, as the step from (H₂O)₁₂ to H⁺(H₂O)₁₂. Without them it isn't calculated: its hydration free energy is −1112.5 kJ/mol, which Tissandier and colleagues derived from measurements (as given by Kelly, Cramer and Truhlar, J. Phys. Chem. B 111, 408).", "properties": "Charges, spins and Wiberg's bond orders are of ωB97M-V's orbitals in SMD, in intrinsic atomic orbitals that are built on the free atoms' Hartree–Fock orbitals. The frontier levels are that calculation's too, where the lowest empty one is often a diffuse state, and the dipole is about the centre of mass.", "tests": "Of 464 species that were searched again with twice the starts, 13 came out over 14 kJ/mol lower with outer waters, which is 2.5 powers of ten in a constant, and 13 as much higher. The largest fall was 25 kJ/mol. Of 925 searches of outer waters on ions that had several, 1 ended over 25 kJ/mol above their middle one, or the lower of two. Such a stray is left out, but wouldn't be noticed in a complex with a ligand, which nearly always has only one. In 189 reactions with no outer waters, ωB97M-V/def2-QZVPPD was 2.9 kJ/mol from the main method on average (4.2% of their free energies' mean size). In 189 reactions with no outer waters, ωB97M-V by Psi4 was 0.9 kJ/mol from the main method on average (1.3% of their free energies' mean size).", "runs": "The runs below include those on rival forms, whose warnings needn't apply to the forms that are used."}, "results": [{"model": "with 12 outer waters", "equation": "[Zr(C₂O₄)₂(H₂O)₄] ⇌ [Zr(C₂O₄)₂(OH)(H₂O)₃]⁻ + H⁺", "known_error": "Against 183 pKa values of complexes and oxoacids that were measured, or follow from measured constants, ωB97M-V's values with 12 outer waters were 1.6 powers of ten off on average (26% of their mean size), with a mean error of −0.3. The other methods' average misses were: PBE0-D3(BJ) 2.2, r²SCAN-D4 2.6, CCSD(T) 2.1 (on 81). Between like-charged cases that differ only in the ion or the ligand, the 1548 changes were off by 55% of their measured mean size, and 90% of the 1221 of a power of ten or more had the right sign. Within one oxidation state, the 563 changes were off by 80% of their measured mean size, and 85% of the 362 of a power of ten or more had the right sign. The check of ωB97M-V, whose marks were 2 powers of ten, 50% and 85%, was missed. For the 50 with this case's charges, the mean error was −1.0, with a standard deviation of 2.2. For the 2 with this ion, the mean error was −2.1. Too few have this ligand to give an error for those.", "scatter": "Independent searches of one solute's outer waters scatter by about 6 kJ/mol, which here is a standard deviation of about 1.4 in the value.", "pKa": {"ωB97M-V": 4.9, "PBE0-D3(BJ)": 3.9, "r²SCAN-D4": 3.2}, "agreement": "The 3 methods agree in sign, and span 1.7, or 35% of ωB97M-V's value. They share the structures and the model of the water, whose errors aren't in that spread."}, {"model": "with no outer waters", "equation": "[Zr(C₂O₄)₂(H₂O)₄] ⇌ [Zr(C₂O₄)₂(OH)(H₂O)₃]⁻ + H⁺", "known_error": "Against 184 pKa values of complexes and oxoacids that were measured, or follow from measured constants, ωB97M-V's values with no outer waters were 3.7 powers of ten off on average (61% of their mean size), with a mean error of −1.6. The other methods' average misses were: PBE0-D3(BJ) 3.7, r²SCAN-D4 3.6, LC-ωPBE-D3(BJ) 3.8, CCSD(T) 4.3 (on 98). Between like-charged cases that differ only in the ion or the ligand, the 1583 changes were off by 91% of their measured mean size, and 87% of the 1256 of a power of ten or more had the right sign. Within one oxidation state, the 564 changes were off by 118% of their measured mean size, and 85% of the 363 of a power of ten or more had the right sign. The check of ωB97M-V, whose marks were 2 powers of ten, 50% and 85%, was missed. For the 51 with this case's charges, the mean error was −1.4, with a standard deviation of 3.9. For the 2 with this ion, the mean error was −3.8. Too few have this ligand to give an error for those.", "pKa": {"ωB97M-V": -0.4, "PBE0-D3(BJ)": 2.3, "r²SCAN-D4": 0.8, "LC-ωPBE-D3(BJ)": 2.5}, "agreement": "The 4 methods differ in sign, and span 2.9. They share the structures and the model of the water, whose errors aren't in that spread.", "in_another_continuum": {"ωB97M-V in C-PCM": -3.6}}], "free_energy's_parts_kJ_per_mol": {"ωB97M-V energy in a vacuum": 1167.9, "ωB97M-V SMD solvation": -3.4, "the protons' cited hydration": -1112.5, "B3LYP-D4 nuclear motion, with spin and symmetry": -54.4, "total with no outer waters": -2.4, "ωB97M-V change to the model with outer waters": 30.3, "total with 12 outer waters": 27.8}, "species": [{"species": "[Zr(C₂O₄)₂(H₂O)₄]", "spin": "singlet", "coordination_number": 8, "shape": "square antiprismatic", "bonds_to_the_centre": [{"donor": "carboxyl O of C₂O₄", "B3LYP-D4_lengths_Å": [2.138, 2.151, 2.16, 2.175], "ωB97M-V_bond_orders": [0.54, 0.52, 0.5, 0.48]}, {"donor": "H₂O", "B3LYP-D4_lengths_Å": [2.29, 2.295, 2.295, 2.303], "ωB97M-V_bond_orders": [0.35, 0.35, 0.34, 0.34]}], "ωB97M-V_charges_e": {"Zr": 1.8, "C₂O₄, on average": -1.31, "H₂O, on average": 0.21}, "most_positive_proton": {"on": "O", "ωB97M-V_charge_e": 0.444, "B3LYP-D4_bond_length_Å": 0.972}, "ωB97M-V_levels_eV": {"highest filled": -10.115, "lowest empty": 0.262}, "ωB97M-V_dipole_D": 34.54, "ωB97M-V_SMD_solvation_energy_kJ_per_mol": -447.2, "B3LYP-D4_zero_point_energy_kJ_per_mol": 401.0, "symmetry_number": 1.0, "searched": {"relaxations by the learned potential": 308, "constitutions ranked by DFT": 32, "forms that DFT began to relax": 9}, "other_forms": [{"form": "[Zr(C₂O₄)₂(H₂O)₃]", "spin": "singlet", "shape": "capped octahedral", "donors": {"carboxyl O of C₂O₄": 4, "H₂O": 3}, "free_energy_above_it_with_no_outer_waters_kJ_per_mol": {"ωB97M-V": 12.0, "PBE0-D3(BJ)": 3.8, "r²SCAN-D4": 11.1, "LC-ωPBE-D3(BJ)": 6.0}}, {"form": "[Zr(C₂O₄)₂(H₂O)₅]", "spin": "singlet", "shape": "tricapped trigonal prismatic", "donors": {"carboxyl O of C₂O₄": 4, "H₂O": 5}, "free_energy_above_it_with_no_outer_waters_kJ_per_mol": {"ωB97M-V": 30.1, "PBE0-D3(BJ)": 38.5, "r²SCAN-D4": 29.1, "LC-ωPBE-D3(BJ)": 36.9}}], "B3LYP-D4_harmonic_wavenumbers_cm⁻¹": "19i 42 44 60 64 73 97 103 121 145 152 175 185 189 197 206 231 240 247 262 266 276 283 315 320 326 339 345 348 369 413 466 475 487 489 532 552 586 592 598 635 672 685 781 785 854 855 906 916 1281 1283 1389 1409 1565 1575 1584 1590 1704 1707 1721 1738 3729 3732 3733 3736 3805 3812 3814 3815", "B3LYP-D4_atoms_Å": "Zr 0.000 0.000 0.000; O -0.198 2.120 -0.302; C -1.298 2.651 -0.724; O -1.485 3.839 -0.948; C -2.421 1.592 -0.932; O -2.023 0.397 -0.645; O -3.537 1.907 -1.322; O 0.410 -0.142 -2.093; C 1.559 0.187 -2.593; O 1.852 0.176 -3.780; C 2.580 0.616 -1.498; O 2.075 0.574 -0.313; O 3.725 0.944 -1.787; O -1.379 -0.726 1.678; O 1.289 -1.629 0.975; O 0.634 0.998 1.967; O -0.717 -2.058 -0.743; H -2.275 -1.017 1.443; H -1.059 -1.319 2.378; H 0.871 -2.395 1.403; H 2.028 -1.355 1.544; H 1.385 1.611 1.887; H 0.836 0.422 2.724; H -1.473 -2.481 -0.301; H -0.902 -2.091 -1.696", "its_clusters_with_outer_waters": [{"hydrogen_bonds_given_to_the_outer_waters": 8, "hydrogen_bonds_taken_from_them": 3, "ωB97M-V_charge_on_them_e": 0.5, "B3LYP-D4_bonds_to_the_centre_Å": {"carboxyl O of C₂O₄": [2.168, 2.186, 2.202, 2.222], "H₂O": [2.211, 2.251, 2.257, 2.298]}, "ωB97M-V_chemical_potential_less_that_with_no_outer_waters_kJ_per_mol": -41.9}], "the_first_cluster's_B3LYP-D4_atoms_Å": "Zr 0.000 0.000 0.000; O 0.251 2.160 -0.222; C -0.668 2.921 -0.699; O -0.575 4.127 -0.907; C -1.984 2.152 -1.004; O -1.901 0.894 -0.725; O -2.972 2.723 -1.454; O 0.440 -0.059 -2.122; C 1.627 0.141 -2.585; O 1.944 0.175 -3.768; C 2.674 0.346 -1.453; O 2.169 0.259 -0.283; O 3.859 0.573 -1.714; O -1.511 -0.499 1.600; O 0.948 -1.871 0.700; O 0.806 0.697 1.983; O -1.147 -1.760 -0.931; H -2.280 -1.080 1.378; H -1.175 -0.760 2.500; H 0.381 -2.580 1.095; H 1.794 -1.842 1.244; H 1.793 0.821 2.082; H 0.531 0.169 2.778; H -1.921 -2.073 -0.402; H -1.519 -1.590 -1.844; O -3.375 -2.137 0.570; H -3.957 -1.641 -0.056; H -3.868 -2.905 0.893; O -0.286 -4.496 -0.958; H -0.503 -3.552 -1.111; H -0.974 -4.990 -1.430; O 5.262 1.280 0.571; H 5.499 2.213 0.462; H 4.791 1.037 -0.263; O -0.486 -3.953 1.706; H -1.404 -3.692 1.878; H -0.489 -4.354 0.802; O -0.220 -0.882 3.875; H 0.265 -1.733 3.997; H -0.519 -0.570 4.762; O 3.074 -1.924 2.248; H 2.589 -2.335 2.994; H 3.226 -0.979 2.489; O 1.166 -3.244 3.842; H 1.201 -3.870 4.580; H 0.638 -3.681 3.137; O 3.404 0.794 2.528; H 3.662 1.232 3.373; H 4.087 1.033 1.853; O -1.066 0.104 6.283; H -1.876 -0.313 6.618; H -0.420 -0.012 6.999; O -2.423 -1.435 -3.258; H -3.216 -1.062 -2.815; H -2.076 -0.713 -3.804; O -4.222 -0.459 -1.373; H -4.992 0.126 -1.437; H -3.465 0.117 -1.108; O 4.093 2.011 4.912; H 4.511 1.389 5.529; H 3.317 2.341 5.392"}, {"species": "[Zr(C₂O₄)₂(OH)(H₂O)₃]⁻", "spin": "singlet", "coordination_number": 8, "shape": "dodecahedral", "bonds_to_the_centre": [{"donor": "carboxyl O of C₂O₄", "B3LYP-D4_lengths_Å": [2.174, 2.199, 2.218, 2.227], "ωB97M-V_bond_orders": [0.48, 0.44, 0.44, 0.42]}, {"donor": "OH", "B3LYP-D4_lengths_Å": [2.013], "ωB97M-V_bond_orders": [0.85]}, {"donor": "H₂O", "B3LYP-D4_lengths_Å": [2.314, 2.352, 2.388], "ωB97M-V_bond_orders": [0.32, 0.3, 0.27]}], "ωB97M-V_charges_e": {"Zr": 1.74, "C₂O₄, on average": -1.4, "OH": -0.46, "H₂O, on average": 0.18}, "most_positive_proton": {"on": "O", "ωB97M-V_charge_e": 0.439, "B3LYP-D4_bond_length_Å": 0.971}, "ωB97M-V_levels_eV": {"highest filled": -9.907, "lowest empty": 0.659}, "ωB97M-V_dipole_D": 27.41, "ωB97M-V_SMD_solvation_energy_kJ_per_mol": -450.6, "B3LYP-D4_zero_point_energy_kJ_per_mol": 367.0, "symmetry_number": 0.5, "searched": {"relaxations by the learned potential": 616, "constitutions ranked by DFT": 64, "forms that DFT began to relax": 18}, "other_forms": [{"form": "[Zr(C₂O₄)₂(OH)(H₂O)₂]⁻", "spin": "singlet", "shape": "pentagonal bipyramidal", "donors": {"carboxyl O of C₂O₄": 4, "OH": 1, "H₂O": 2}, "free_energy_above_it_with_no_outer_waters_kJ_per_mol": {"ωB97M-V": -13.2, "PBE0-D3(BJ)": -19.6, "r²SCAN-D4": -10.3, "LC-ωPBE-D3(BJ)": -20.2}}, {"form": "[Zr(C₂O₄)₂(OH)(H₂O)]⁻", "spin": "singlet", "shape": "octahedral", "donors": {"carboxyl O of C₂O₄": 4, "OH": 1, "H₂O": 1}, "free_energy_above_it_with_no_outer_waters_kJ_per_mol": {"ωB97M-V": 6.4, "PBE0-D3(BJ)": -8.7, "r²SCAN-D4": 6.8, "LC-ωPBE-D3(BJ)": -4.6}}], "B3LYP-D4_harmonic_wavenumbers_cm⁻¹": "8i 27 40 59 66 97 109 115 138 158 162 167 194 205 212 215 220 225 239 255 258 265 287 307 311 345 347 354 383 428 450 488 489 516 522 551 566 584 591 601 628 650 779 781 854 860 906 914 1304 1309 1412 1427 1550 1571 1586 1685 1687 1700 1715 3732 3744 3747 3805 3813 3824 3827", "B3LYP-D4_atoms_Å": "Zr 0.000 0.000 0.000; O -0.941 1.868 0.738; C -2.208 2.048 0.664; O -2.827 3.044 1.038; C -2.952 0.838 0.025; O -2.148 -0.109 -0.319; O -4.171 0.834 -0.116; O -0.055 -0.378 2.166; C 0.745 0.215 2.979; O 0.738 0.113 4.204; C 1.791 1.119 2.253; O 1.650 1.131 0.979; O 2.645 1.729 2.895; O 0.594 1.150 -1.542; O 1.897 -1.325 0.021; O -0.643 -2.264 0.401; O -0.201 -1.249 -1.983; H 0.947 2.032 -1.357; H 2.745 -0.851 0.006; H 1.974 -2.058 -0.611; H -1.574 -2.424 0.173; H -0.580 -2.432 1.357; H 0.352 -0.882 -2.692; H -0.025 -2.204 -1.960", "forms_compared_with_outer_waters": {"about": "Each is from its own search, and as DFT left it. Their free energies are by ωB97M-V and the learned potential's vibrations, and are unsure by about 10 kJ/mol. ", "forms": [{"form": "[Zr(C₂O₄)₂(OH)(H₂O)₃]⁻", "spin": "singlet", "shape": "square antiprismatic", "donors": {"carboxyl O of C₂O₄": 4, "OH": 1, "H₂O": 3}, "free_energy_kJ_per_mol": 0}, {"form": "[Zr(C₂O₄)₂(OH)(H₂O)₂]⁻", "spin": "singlet", "shape": "pentagonal bipyramidal", "donors": {"carboxyl O of C₂O₄": 4, "OH": 1, "H₂O": 2}, "free_energy_kJ_per_mol": 15}]}, "its_clusters_with_outer_waters": [{"hydrogen_bonds_given_to_the_outer_waters": 4, "hydrogen_bonds_taken_from_them": 7, "ωB97M-V_charge_on_them_e": -0.01, "B3LYP-D4_bonds_to_the_centre_Å": {"carboxyl O of C₂O₄": [2.19, 2.204, 2.206, 2.237], "OH": [2.088], "H₂O": [2.269, 2.302, 2.326]}, "ωB97M-V_chemical_potential_less_that_with_no_outer_waters_kJ_per_mol": -18.6}], "the_first_cluster's_B3LYP-D4_atoms_Å": "Zr 0.000 0.000 0.000; O -0.545 2.071 0.645; C -1.766 2.459 0.723; O -2.155 3.586 1.024; C -2.774 1.326 0.387; O -2.192 0.216 0.076; O -3.985 1.508 0.432; O -0.163 -0.326 2.160; C 0.757 0.051 2.976; O 0.735 -0.067 4.198; C 1.971 0.700 2.248; O 1.804 0.798 0.986; O 2.976 1.059 2.870; O 0.848 1.157 -1.517; O 1.708 -1.450 -0.356; O -0.755 -2.176 0.324; O -0.639 -0.892 -2.023; H 1.374 1.896 -1.177; H 2.624 -1.043 -0.436; H 1.642 -2.030 -1.161; H -0.754 -2.711 -0.485; H -1.664 -2.273 0.719; H -0.251 -0.422 -2.777; H -1.626 -0.958 -2.203; O -3.226 -2.103 1.348; H -3.895 -2.632 0.887; H -3.262 -1.222 0.927; O -0.833 2.513 -3.085; H -0.456 2.466 -3.977; H -0.225 1.960 -2.514; O 4.146 -0.547 -0.831; H 4.429 0.224 -0.278; H 3.893 -0.184 -1.704; O -0.347 5.017 -2.017; H 0.129 5.537 -2.682; H -0.538 4.153 -2.456; O 1.943 -2.648 -2.763; H 1.112 -2.866 -3.211; H 2.177 -1.744 -3.086; O 4.874 1.581 0.780; H 4.266 1.454 1.540; H 4.443 2.280 0.232; O -3.428 1.616 -3.216; H -2.494 1.942 -3.182; H -3.711 1.751 -4.132; O 2.635 -0.007 -3.159; H 1.942 0.454 -2.610; H 2.698 0.490 -3.987; O -3.263 -0.953 -2.341; H -3.388 -0.046 -2.724; H -3.376 -0.806 -1.386; O 1.236 4.153 0.094; H 0.712 4.526 -0.654; H 0.678 3.410 0.412; O 2.344 -2.845 2.056; H 2.075 -2.371 1.243; H 2.816 -2.180 2.578; O 3.653 3.411 -0.898; H 2.760 3.664 -0.544; H 3.469 2.910 -1.707"}], "run_times": ["a search by a learned potential (OrbMol-v2, with a cheap continuum), with single points and forces by B3LYP-D4 in C-PCM water in PySCF, 2 runs (30 to 31 atoms): 1,072 to 1,468 s each on 16 vCPUs (AMD EPYC).", "relaxation of the likeliest forms by B3LYP-D4 in C-PCM water, in PySCF, 3 runs (24 to 28 atoms): 833 to 1,454 s each on 16 vCPUs (AMD EPYC).", "a search by a learned potential (OrbMol-v2, with a cheap continuum), with single points by B3LYP-D4 in C-PCM water in PySCF (3 atoms): 18 s on 8 vCPUs (AMD EPYC).", "relaxation of the likeliest forms by B3LYP-D4 in C-PCM water, in PySCF (3 atoms): 17 s on 4 vCPUs (AMD EPYC).", "vibrations by B3LYP-D4 in C-PCM water, in PySCF (3 atoms): 5 s on 4 vCPUs (AMD EPYC).", "def2-TZVPD single points in PySCF, in four functionals in SMD water, and in ωB97M-V also in C-PCM and a vacuum, 2 runs (3 to 18 atoms): 11 to 1,251 s each on 4 vCPUs (AMD EPYC).", "def2-TZVPD single points in PySCF, in four functionals in SMD water, and in ωB97M-V also in C-PCM and a vacuum, 7 runs (21 to 28 atoms): 725 to 1,417 s each on 8 vCPUs (AMD EPYC, Intel Xeon).", "vibrations by B3LYP-D4 in C-PCM water, in PySCF, 6 runs (18 to 28 atoms): 683 to 1,870 s each on 16 vCPUs (AMD EPYC, Intel Xeon).", "a search of outer waters by a learned potential (OrbMol-v2, with a cheap continuum), 3 runs (57 to 61 atoms): 1,037 to 1,449 s each on 32 vCPUs (AMD EPYC).", "relaxation with outer waters by B3LYP-D4 in C-PCM water, in PySCF, 6 runs (57 to 61 atoms): 1,441 to 5,153 s each on 32 vCPUs (AMD EPYC, Intel Xeon).", "a search of outer waters by a learned potential (OrbMol-v2, with a cheap continuum), with a closed-shell stand-in for the centre, 3 runs (57 to 61 atoms): 1,394 to 2,237 s each on 32 vCPUs (AMD EPYC).", "vibrations with outer waters by B3LYP-D4 in C-PCM water, in PySCF, 8 runs (60 to 61 atoms): 2,189 to 6,110 s each on 32 vCPUs (AMD EPYC).", "def2-TZVPD single points in PySCF, in three functionals in SMD water, 3 runs (57 to 61 atoms): 1,308 to 1,408 s each on 32 vCPUs (AMD EPYC, Intel Xeon).", "a search by a learned potential (OrbMol-v2, with a cheap continuum and a closed-shell stand-in for the centre), with single points and forces by B3LYP-D4 in C-PCM water in PySCF (30 atoms): 1,109 s on 16 vCPUs (AMD EPYC)."]}